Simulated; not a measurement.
{"formula": "LaAu2Ge2", "space_group": "I4/mmm", "property": "the elastic constants, and the bulk, shear and Young's moduli, in HSE06+D3", "method": {"name": "small strains in HSE06, starting from the crystal as relaxed in HSE06+D3", "program": "dft", "run_in": "HSE06+D3", "as_run": ["The DFT code strained the relaxed crystal in HSE06+D3. Its stresses are corrected for a coarse k-mesh by runs of r²SCAN+rVV10. r²SCAN+rVV10 has next to no gap there, so a second coarse mesh checks that correction."], "in_general": "The crystal is relaxed in HSE06, with D3 dispersion if its ground state is in HSE06+D3 or has layers, chains or molecules, and strained slightly along each independent direction, in its magnetic order. Each cell's atoms are relaxed on a coarse k-mesh, and r²SCAN's change of stress on a fine one corrects for that, except in magnetic, correlated or nearly gapless insulators. The moduli are Hill's means at 0 K. The DFT code relaxes the crystal and each strained cell's atoms, and gives the stresses. Our own scripts combine them and fit the constants.", "caveats": ["Those differ slightly, which adds to the error of any difference between the runs, and can by itself fail a check."]}, "notes": ["The DFT code strained the relaxed crystal in HSE06+D3. Its stresses are corrected for a coarse k-mesh by runs of r²SCAN+rVV10. r²SCAN+rVV10 has next to no gap there, so a second coarse mesh checks that correction."], "values": {"bulk_modulus_in_HSE06+D3_in_GPa": 114, "shear_modulus_in_HSE06+D3_in_GPa": 51, "Young's_modulus_in_HSE06+D3_in_GPa": 134}, "structure": {"cell": {"a": 4.38, "c": 10.349}, "sites": [["La", "2a", 0, 0, 0], ["Au", "4d", 0, 0.5, 0.25], ["Ge", "4e", 0, 0, 0.3829]], "relaxed_in": "HSE06+D3", "starting_structure": "a calculated one from the Alexandria database"}, "notes_on_the_results": {"notes": ["Elastic constants in GPa (atoms relaxed under strains of about 2%, x along a and y in the plane of a and b): C₁₁ = 179, C₁₂ = 53.3, C₁₃ = 98.0, C₃₃ = 184, C₄₄ = 69.5, C₆₆ = 34.5.", "A polycrystal, by Hill's mean: bulk modulus 114 GPa, shear modulus 51.3 GPa, Young's modulus 134 GPa, Poisson's ratio 0.30.", "With 243 k-points on the coarse mesh in place of 147, the bulk and shear moduli are 116 and 52.6 GPa, and single strains' stiffnesses move by up to 10%.", "Held at HSE06+D3's lattice and not its own, and with its atoms relaxed, r²SCAN+rVV10 gives a bulk modulus of 127 GPa and a shear modulus of 47.8 GPa."], "on_the_method": {"caveats": ["With 243 k-points on the coarse mesh in place of 147, the bulk and shear moduli are 116 and 52.6 GPa, and single strains' stiffnesses move by up to 10%."]}}, "run_times": {"this_calculation": ["r²SCAN+rVV10 relaxation in a fixed cell for the elastic constants, 5 runs (5 atoms, 16×16×16 k-mesh): from 42 s (3 steps) to 4.1 min (5 steps) on 16 vCPUs, summing to 10 min.", "HSE06+D3 relaxation in a fixed cell for the elastic constants, 4 runs (5 atoms, 147 k-points): from 1.9 min (3 steps) to 9.6 min (6 steps) on 16 vCPUs, summing to 22 min.", "r²SCAN+rVV10 single point for the elastic constants, 8 runs (5 atoms): from 7 s (147 k-points) to 9 s (243 k-points) on 4 vCPUs (AMD EPYC), summing to 61 s.", "r²SCAN+rVV10 single point for the elastic constants, 4 runs (5 atoms, 16×16×16 k-mesh): 13 to 29 s each on 16 vCPUs, summing to 83 s.", "HSE06+D3 single point for the elastic constants, 4 runs (5 atoms, 243 k-points): 73 s to 3.1 min each on 16 vCPUs, summing to 7.3 min.", "Together these used 11 vCPU-hours."]}}